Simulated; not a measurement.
{"series": "The ions of TiCl₄₋ₙ(OtBu)ₙ, in the gas", "what_changes": "the number of Cl ligands that OtBu replaces, n", "about": "These values are gathered from the members' own records, and the series may have further members that aren't given here. A pair of members is compared in the methods that have both. The methods disagree on it if two put it in opposite orders, each by more than any stated margin, and it's otherwise too close to tell if one is within that margin. Signs are counted likewise. A percentage is null where the mean size is within the margin. Agreement between methods doesn't show that they're right.", "quantities": [{"quantity": "the vertical ionisation energy, in eV", "methods_and_checks": ["Single points in PySCF, in a triple-zeta basis with diffuse functions (quadruple zeta for CCSD(T)), on ωB97X-D3(BJ) structures, with a shared spin–orbit shift and, unless the value is vertical, zero-point energy. A member may never have been made. The check that follows covers only the members that are marked as within it. On 24 measured vertical ionisation energies of transition metals' compounds (d⁰ and d¹⁰ halides and oxides, metallocenes and two carbonyls), ωB97M-V is off by a mean of 0.22 eV (2.3%), which passes the limit of 5% that was set beforehand, as do its trends."], "members": [{"member": "TiCl4", "note": "It's within the check.", "ωB97M-V": 11.83, "PBE0-D3(BJ)": 11.47, "r²SCAN-D4": 11.17, "B2GP-PLYP-D3(BJ)": 11.67, "CCSD(T)": 11.81}, {"member": "TiCl3(OtBu)", "ωB97M-V": 10.93, "PBE0-D3(BJ)": 10.47, "r²SCAN-D4": 10.12, "B2GP-PLYP-D3(BJ)": 10.96}, {"member": "Ti(OtBu)4", "ωB97M-V": 9.07, "PBE0-D3(BJ)": 8.57, "r²SCAN-D4": 8.16, "B2GP-PLYP-D3(BJ)": 9.01}], "agreement": {"margin": 0.05, "all methods": {"on_each_member's_sign": {"agree": 3, "disagree": 0}, "on_each_pair's_order": {"agree": 3, "disagree": 0}}, "PBE0-D3(BJ) against ωB97M-V": {"on_each_member's_sign": {"agree": 3, "disagree": 0}, "on_each_pair's_order": {"agree": 3, "disagree": 0}, "mean_difference": -0.44, "mean_absolute_difference_as_percent_of_the_mean_size": 4.1, "mean_absolute_difference_in_changes_between_members_as_percent_of_their_mean_size": 5.1}, "r²SCAN-D4 against ωB97M-V": {"on_each_member's_sign": {"agree": 3, "disagree": 0}, "on_each_pair's_order": {"agree": 3, "disagree": 0}, "mean_difference": -0.793, "mean_absolute_difference_as_percent_of_the_mean_size": 7.5, "mean_absolute_difference_in_changes_between_members_as_percent_of_their_mean_size": 9.1}, "B2GP-PLYP-D3(BJ) against ωB97M-V": {"on_each_member's_sign": {"agree": 3, "disagree": 0}, "on_each_pair's_order": {"agree": 3, "disagree": 0}, "mean_difference": -0.0633, "mean_absolute_difference_as_percent_of_the_mean_size": 0.8, "mean_absolute_difference_in_changes_between_members_as_percent_of_their_mean_size": 6.9}}}, {"quantity": "the adiabatic ionisation energy, in eV", "methods_and_checks": ["Single points in PySCF, in a triple-zeta basis with diffuse functions (quadruple zeta for CCSD(T)), on ωB97X-D3(BJ) structures, with a shared spin–orbit shift and, unless the value is vertical, zero-point energy. A member may never have been made. Each ion has the lowest form that any start reached. Other isomers weren't searched for, and may lie lower. The check that follows covers only the members that are marked as within it. On 23 measured adiabatic ionisation energies of transition metals' compounds (small oxides, carbonyls, Cp compounds and three monofluorides), ωB97M-V is off by a mean of 0.22 eV (2.9%), which passes the limit of 5% that was set beforehand, as do its trends."], "members": [{"member": "TiCl4", "ωB97M-V": 11.32, "PBE0-D3(BJ)": 11.15, "r²SCAN-D4": 11.11, "B2GP-PLYP-D3(BJ)": 11.29, "CCSD(T)": 11.39}, {"member": "TiCl3(OtBu)", "note": "In ωB97M-V the form found of TiCl3(OtBu)⁺ lies 0.17 eV above TiCl3 and OtBu⁺ (rearranged), so it's at best metastable, and a loose complex of those would be lower.", "ωB97M-V": 10.03, "PBE0-D3(BJ)": 9.85, "r²SCAN-D4": 9.69, "B2GP-PLYP-D3(BJ)": 10.04}, {"member": "Ti(OtBu)4", "ωB97M-V": 8.36, "PBE0-D3(BJ)": 8.15, "r²SCAN-D4": 8.01, "B2GP-PLYP-D3(BJ)": 8.33}], "agreement": {"margin": 0.05, "all methods": {"on_each_member's_sign": {"agree": 3, "disagree": 0}, "on_each_pair's_order": {"agree": 3, "disagree": 0}}, "PBE0-D3(BJ) against ωB97M-V": {"on_each_member's_sign": {"agree": 3, "disagree": 0}, "on_each_pair's_order": {"agree": 3, "disagree": 0}, "mean_difference": -0.187, "mean_absolute_difference_as_percent_of_the_mean_size": 1.9, "mean_absolute_difference_in_changes_between_members_as_percent_of_their_mean_size": 1.4}, "r²SCAN-D4 against ωB97M-V": {"on_each_member's_sign": {"agree": 3, "disagree": 0}, "on_each_pair's_order": {"agree": 3, "disagree": 0}, "mean_difference": -0.3, "mean_absolute_difference_as_percent_of_the_mean_size": 3.0, "mean_absolute_difference_in_changes_between_members_as_percent_of_their_mean_size": 4.7}, "B2GP-PLYP-D3(BJ) against ωB97M-V": {"on_each_member's_sign": {"agree": 3, "disagree": 0}, "on_each_pair's_order": {"agree": 3, "disagree": 0}, "mean_difference": -0.0167, "mean_absolute_difference_as_percent_of_the_mean_size": 0.2, "mean_absolute_difference_in_changes_between_members_as_percent_of_their_mean_size": 1.4}}}, {"quantity": "the adiabatic electron affinity, in eV", "methods_and_checks": ["Single points in PySCF, in a triple-zeta basis with diffuse functions (quadruple zeta for CCSD(T)), on ωB97X-D3(BJ) structures, with a shared spin–orbit shift and, unless the value is vertical, zero-point energy. A member may never have been made. Each ion has the lowest form that any start reached. Other isomers weren't searched for, and may lie lower. The check that follows covers only the members that are marked as within it. On 36 measured adiabatic electron affinities of transition metals' compounds (mostly oxides and carbonyls, with only two halides), ωB97M-V is off by a mean of 0.20 eV (9.8%), which passes the limit of 12% that was set beforehand, as do its trends."], "members": [{"member": "TiCl4", "note": "ωB97M-V is 0.38 eV from CCSD(T) for this value, so the main value is unsure. CCSD(T) is unsure, since its triples move it by 0.69 eV for this value.", "ωB97M-V": 3.11, "PBE0-D3(BJ)": 2.84, "r²SCAN-D4": 2.45, "B2GP-PLYP-D3(BJ)": 2.64, "CCSD(T)": 2.73}, {"member": "TiCl3(OtBu)", "ωB97M-V": 2.38, "PBE0-D3(BJ)": 2.1, "r²SCAN-D4": 1.74, "B2GP-PLYP-D3(BJ)": 1.92}, {"member": "Ti(OtBu)4", "ωB97M-V": 0.64, "PBE0-D3(BJ)": 0.42, "r²SCAN-D4": 0.16, "B2GP-PLYP-D3(BJ)": 0.27}], "agreement": {"margin": 0.05, "all methods": {"on_each_member's_sign": {"agree": 3, "disagree": 0}, "on_each_pair's_order": {"agree": 3, "disagree": 0}}, "PBE0-D3(BJ) against ωB97M-V": {"on_each_member's_sign": {"agree": 3, "disagree": 0}, "on_each_pair's_order": {"agree": 3, "disagree": 0}, "mean_difference": -0.257, "mean_absolute_difference_as_percent_of_the_mean_size": 12.6, "mean_absolute_difference_in_changes_between_members_as_percent_of_their_mean_size": 2.4}, "r²SCAN-D4 against ωB97M-V": {"on_each_member's_sign": {"agree": 3, "disagree": 0}, "on_each_pair's_order": {"agree": 3, "disagree": 0}, "mean_difference": -0.593, "mean_absolute_difference_as_percent_of_the_mean_size": 29.0, "mean_absolute_difference_in_changes_between_members_as_percent_of_their_mean_size": 7.3}, "B2GP-PLYP-D3(BJ) against ωB97M-V": {"on_each_member's_sign": {"agree": 3, "disagree": 0}, "on_each_pair's_order": {"agree": 3, "disagree": 0}, "mean_difference": -0.433, "mean_absolute_difference_as_percent_of_the_mean_size": 21.2, "mean_absolute_difference_in_changes_between_members_as_percent_of_their_mean_size": 4.0}}}, {"quantity": "the peak of the total cross section for ionisation by electrons, in Å²", "methods_and_checks": ["The binary-encounter-Bethe (BEB) model, on PySCF's Hartree–Fock orbitals with its threshold moved to DFT's ionisation energy, or on G₀W₀'s levels from ωB97X-D3(BJ). Both have core potentials beyond Ne. On 1 measured peak cross section of a transition metal's compound, BEB on Hartree–Fock's levels is off by 0.30 Å² (2.0%), but that is too few to judge."], "members": [{"member": "TiCl4", "BEB on Hartree–Fock's levels": 14.7, "BEB on G₀W₀'s levels": 16.5}, {"member": "TiCl3(OtBu)", "BEB on Hartree–Fock's levels": 23.0, "BEB on G₀W₀'s levels": 26.2}, {"member": "Ti(OtBu)4", "BEB on Hartree–Fock's levels": 49.6, "BEB on G₀W₀'s levels": 58.3}], "agreement": {"BEB on G₀W₀'s levels against BEB on Hartree–Fock's levels": {"on_each_member's_sign": {"agree": 3, "disagree": 0}, "on_each_pair's_order": {"agree": 3, "disagree": 0}, "mean_difference": 4.57, "mean_absolute_difference_as_percent_of_the_mean_size": 15.7, "mean_absolute_difference_in_changes_between_members_as_percent_of_their_mean_size": 19.8}}}, {"quantity": "the mean static electronic polarisability, in Å³", "methods_and_checks": ["ωB97M-V without its VV10 term, in PySCF, with all electrons in x2c-TZVPPall and diffuse functions. The polarisability is the electronic part alone, from the dipole in small static fields. The check that follows covers only the members that are marked as within it. On 16 measured polarisabilities (of hydrides, halides, three metallocenes and OsO4), ωB97M-V is off by a mean of 0.31 Å³ (3.6%), which passes the limit of 6% that was set beforehand, as do its trends."], "members": [{"member": "TiCl4", "ωB97M-V": 13.9}, {"member": "TiCl3(OtBu)", "ωB97M-V": 20.0}, {"member": "Ti(OtBu)4", "ωB97M-V": 37.7}]}]}